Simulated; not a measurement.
{"formula": "Na2Te4O9", "space_group": "P-1", "property": "band gap", "method": {"name": "HSE06, without phonons or spin–orbit coupling, but for the values that name the coupling", "program": "dft", "known_error": "In our tests on crystals other than halides to which it gave 4 to 6 eV, HSE06 missed 14 measured band gaps by 0.4 eV on average, nearly always too narrow, and 28 edges of absorption by as much, either way."}, "notes": ["HSE06's band edges were sought on its k-mesh, at points where the ground state's bands lie at or near their edges, and where its own levels pointed to a narrower gap. So a place that symmetry doesn't fix is usually taken from those bands, and is only rough.", "The change that spin–orbit coupling makes to the gap is from HSE06 made self-consistent with it.", "Coordinates of k are in the reciprocal axes of the conventional cell."], "values": {"band_gap_eV": 4.25, "gap_type": "indirect", "valence_top_at": "zone-boundary point k = (0, 0.5, 0)", "conduction_bottom_at": "zone-boundary point k = (0.5, 0, −0.5)", "least_direct_gap_eV": 4.38, "least_direct_gap_at": "near k = (0.06, −0.42, 0.48)", "band_gap_with_spin_orbit_eV": 4.2, "least_direct_gap_with_spin_orbit_eV": 4.34}, "structure": {"cell": {"a": 6.901, "b": 7.389, "c": 10.528, "alpha": 109.88, "beta": 90.44, "gamma": 110.11}, "sites": [["Na", "2i", 0.0194, 0.3221, 0.3641], ["Na", "2i", 0.477, 0.7187, 0.4877], ["Te", "2i", 0.0133, 0.7864, 0.9912], ["Te", "2i", 0.0276, 0.8276, 0.3317], ["Te", "2i", 0.4572, 0.1326, 0.7841], ["Te", "2i", 0.4788, 0.2946, 0.1955], ["O", "2i", 0.0342, 0.3386, 0.8589], ["O", "2i", 0.0366, 0.3743, 0.5963], ["O", "2i", 0.0598, 0.996, 0.8845], ["O", "2i", 0.2815, 0.3588, 0.0927], ["O", "2i", 0.2846, 0.1861, 0.6665], ["O", "2i", 0.3322, 1.0007, 0.1135], ["O", "2i", 0.3387, 0.8311, 0.3343], ["O", "2i", 0.3388, 0.842, 0.7001], ["O", "2i", 0.3638, 0.3593, 0.3534]], "relaxed_in": "r²SCAN", "starting_structure": "a calculated one from the Materials Project"}, "ground_state": {"method": "r²SCAN", "program": "dft", "energy_above_hull_meV_per_atom": 0, "band_gap_eV": 3.51, "band_gap_with_spin_orbit_eV": 3.46, "magnetic_order": "none"}, "run_times": {"this_property": ["HSE06 single point with band energies, 2 runs (30 atoms): 33 s (12 k-points, bands at 4 k-points) and 54 s (18 k-points, bands at 10 k-points) on 16 vCPUs (AMD EPYC).", "HSE06+SOC single point with band energies (30 atoms, 12 k-points, bands at 4 k-points): 2.0 min on 32 vCPUs (AMD EPYC).", "Together these used 87 vCPU-minutes."]}}